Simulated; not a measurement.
{"formula": "Mn3Ta2O8", "space_group": "I4_1/a", "property": "the gap and the moments in a hybrid functional", "method": {"name": "a hybrid functional, starting from the crystal as relaxed in r²SCAN+U (U = 1.7 eV on Mn)", "program": "dft", "settings": {"hybrid": "r2SCANh"}, "run_in": "r²SCANh", "as_run": ["The DFT code calculated the crystal as relaxed in r²SCAN+U, with no atom moved and in its magnetic order, in r²SCANh, which has 10% exact exchange at every range, with the rest of exchange and correlation from r²SCAN."], "in_general": "Bands and any moments are made self-consistent in the hybrid from the ground state's magnetic order, with atoms held and without spin–orbit coupling. The less a crystal screens, the more exact exchange it needs. In our tests against 125 nonmagnetic solids' measured gaps, HSE06 was mostly nearer where PBE0 gave under 5 eV, which averaged 0.5 too wide. PBE0 was nearer above. Beyond 6.5 eV both fell short. The DFT code gives the levels and the moments, and our own scripts find the band edges among them."}, "notes": ["The DFT code calculated the crystal as relaxed in r²SCAN+U, with no atom moved and in its magnetic order, in r²SCANh, which has 10% exact exchange at every range, with the rest of exchange and correlation from r²SCAN."], "structure": {"origin_choice": 2, "cell": {"a": 11.274, "c": 9.83}, "sites": [["Mn", "4a", 0, 0.25, 0.125], ["Mn", "4b", 0, 0.25, 0.625], ["Mn", "16f", 0.1156, 0.0443, 0.4065], ["Ta", "16f", 0.0762, 0.0549, 0.8705], ["O", "16f", 0.0374, 0.3968, 0.0194], ["O", "16f", 0.0504, 0.3785, 0.466], ["O", "16f", 0.062, 0.4472, 0.7534], ["O", "16f", 0.1777, 0.4609, 0.2454]], "relaxed_in": "r²SCAN+U (U = 1.7 eV on Mn)", "starting_structure": "a measured one from the Crystallography Open Database"}, "values": {"band_gap_by_r²SCANh_in_eV": 3.43}, "notes_on_the_results": {"notes": ["Band gap (r²SCANh): 3.43 eV, indirect, from the zone-boundary point k = (0.5, 0.5, 0.5) to Γ. The least direct gap is 3.46 eV, at Γ. r²SCAN+U's own gap is 2.91 eV, and its least direct gap is 2.93 eV. Here k is in the reciprocal axes of the conventional cell.", "Moments in r²SCANh: Mn1 3.96 (3.96 before), Mn2 4.30 (4.30 before), Mn3 4.07 (4.07 before) μB, with a net moment of 0.00 μB per formula unit."]}, "run_times": {"this_calculation": ["r²SCANh single point with band energies (52 atoms, 16 k-points, bands at 2 k-points, spin-polarised): 7.4 min on 32 vCPUs (Intel Xeon)."]}}